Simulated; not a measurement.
{"material": "amorphous Al₀.₉Nb₀.₁O₁.₆ on GaN", "family": "amorphous insulators on GaN and silicon carbide", "design": {"channel": "GaN", "host": "Al", "guest": "Nb", "share": 0.1, "nitrogen": 0}, "what": "one periodic stack of amorphous Al₀.₉Nb₀.₁O₁.₆ and GaN(0001), with two interfaces", "formula": "Al43Ga120Nb5H18N120O86", "method": "Quenched from the melt with the learned potential PET-MAD, and partly relaxed in r²SCAN with the channel's inner planes held. The barriers use this stack's line-up, HSE06 edges for the channel, and dielectric-dependent PBE0 edges for the vibrating glass. The channel is two mirrored halves, whose backs are capped with hydrogen and face each other across a gap.", "check_against_measurements": {"summary": "Barriers for holes were compared with 18 photoemission values from three groups, mostly of simple oxides on GaN. A change of insulator within one group's values was 0.63 eV off, against 1.03 eV for predicting no change, but among the metal oxides alone it was hardly better than predicting no change. Barriers for electrons failed the same check (1.6 eV off, no better than no change), and oxynitrides, the interface's own dipole and the other properties are unchecked.", "properties": {"barrier for holes": {"bar": "missed, with an error in a change of 0.63 eV, where 0.5 was allowed and predicting no change gives 1.03", "least_change_taken_as_resolved": "0.65 eV"}}, "failed": {"barrier for electrons": "an error in a change of 1.63 eV, against a bar of 0.50 and 1.60 for predicting no change"}}, "known_limit": "Against 12 measured cases on GaN and SiC, ten of this method's conduction edges were within about 0.8 eV, as often high as low. MgO's was about 3 eV too low, and that of an oxide of Al and Ti 1.5 eV too high. So a change in the barrier for electrons between insulators was no better than predicting none.", "caveats": ["By our own rule, a cell is partly crystallised if its cations' strongest Bragg peak is over half a perfect crystal's. Glassy ones have 0.15 to 0.4 of it, and some lie between.", "The hybrid's gaps of these glasses can miss those of real films by about 2 eV either way. Silica's is 9.9 eV against a measured 8.9 (Afanas'ev and Stesmans, 2000), and MgO's barriers on GaN are 2.3 eV for holes and 0.1 for electrons, against a measured 1.2 and 2.8 (Supardan and colleagues, 2019)."], "against_photoemission": "This very pair wasn't compared. In the check's Al₂O₃ on GaN, the insulator's conduction edge over the channel's valence edge is 0.13 eV above the median of 3 series of measurements (whose values span 0.8 eV), and the barrier for holes is within 0.1 eV of the median of 2 series of measurements (whose values span 0.8 eV). This design may miss by another amount.", "quench_ps": 13.8, "partly_crystallised": false, "strongest_bragg_peak_of_the_cations": 0.177, "barriers_ev": {"electrons": 2.232, "holes": 1.537}, "r2scan_gap_at_one_k_point_ev": 2.26, "largest_force_left_ev_angstrom": 0.125, "structure_from_learned_potential": {"lattice_angstrom": [[9.567, 5.524, 0.0], [-9.567, 5.524, 0.0], [0.0, 0.0, 45.522]], "sites_fractional": [["Ga", 0.9974, 0.5013, 0.617], ["Ga", 0.1639, 0.8354, 0.6166], ["Ga", 0.9985, 0.0023, 0.6144], ["Ga", 0.1673, 0.3457, 0.6176], ["Ga", 0.332, 0.676, 0.6144], ["Ga", 0.333, 0.1672, 0.6154], ["Ga", 0.4981, 0.5008, 0.6178], ["Ga", 0.6679, 0.8368, 0.6187], ["Ga", 0.5058, 0.0077, 0.6155], ["Ga", 0.6693, 0.3396, 0.6146], ["Ga", 0.8406, 0.6706, 0.6144], ["Ga", 0.8332, 0.1682, 0.6156], ["N", 0.1598, 0.6678, 0.6014], ["N", 0.3343, 0.0007, 0.6021], ["N", 0.1678, 0.1749, 0.6041], ["N", 0.3381, 0.5091, 0.6025], ["N", 0.5038, 0.8395, 0.6025], ["N", 0.4994, 0.3367, 0.6023], ["N", 0.6675, 0.6668, 0.6045], ["N", 0.8312, 0.9998, 0.6018], ["N", 0.668, 0.1734, 0.6012], ["N", 0.8345, 0.5015, 0.6011], ["N", 0.003, 0.8397, 0.6002], ["N", 0.9999, 0.3364, 0.6023], ["Ga", 0.1648, 0.6666, 0.559], ["Ga", 0.3332, 0.9994, 0.5593], ["Ga", 0.1668, 0.1681, 0.5598], ["Ga", 0.3342, 0.501, 0.5595], ["Ga", 0.5012, 0.8345, 0.5595], ["Ga", 0.5002, 0.3341, 0.5593], ["Ga", 0.6665, 0.6668, 0.5602], ["Ga", 0.8324, 0.9994, 0.5593], ["Ga", 0.6669, 0.1674, 0.5589], ["Ga", 0.8342, 0.5, 0.5587], ["Ga", 0.0011, 0.8342, 0.5584], ["Ga", 0.0001, 0.3339, 0.5596], ["N", 0.0, 0.5, 0.5452], ["N", 0.1667, 0.8333, 0.5452], ["N", 0.0, 0.0, 0.5452], ["N", 0.1667, 0.3333, 0.5452], ["N", 0.3333, 0.6667, 0.5452], ["N", 0.3333, 0.1667, 0.5452], ["N", 0.5, 0.5, 0.5452], ["N", 0.6667, 0.8333, 0.5452], ["N", 0.5, 0.0, 0.5452], ["N", 0.6667, 0.3333, 0.5452], ["N", 0.8333, 0.6667, 0.5452], ["N", 0.8333, 0.1667, 0.5452], ["Ga", 0.0, 0.5, 0.5022], ["Ga", 0.1667, 0.8333, 0.5022], ["Ga", 0.0, 0.0, 0.5022], ["Ga", 0.1667, 0.3333, 0.5022], ["Ga", 0.3333, 0.6667, 0.5022], ["Ga", 0.3333, 0.1667, 0.5022], ["Ga", 0.5, 0.5, 0.5022], ["Ga", 0.6667, 0.8333, 0.5022], ["Ga", 0.5, 0.0, 0.5022], ["Ga", 0.6667, 0.3333, 0.5022], ["Ga", 0.8333, 0.6667, 0.5022], ["Ga", 0.8333, 0.1667, 0.5022], ["N", 0.1667, 0.6667, 0.4882], ["N", 0.3333, 1.0, 0.4882], ["N", 0.1667, 0.1667, 0.4882], ["N", 0.3333, 0.5, 0.4882], ["N", 0.5, 0.8333, 0.4882], ["N", 0.5, 0.3333, 0.4882], ["N", 0.6667, 0.6667, 0.4882], ["N", 0.8333, 1.0, 0.4882], ["N", 0.6667, 0.1667, 0.4882], ["N", 0.8333, 0.5, 0.4882], ["N", 0.0, 0.8333, 0.4882], ["N", 1.0, 0.3333, 0.4882], ["Ga", 0.1667, 0.6667, 0.4452], ["Ga", 0.3333, 1.0, 0.4452], ["Ga", 0.1667, 0.1667, 0.4452], ["Ga", 0.3333, 0.5, 0.4452], ["Ga", 0.5, 0.8333, 0.4452], ["Ga", 0.5, 0.3333, 0.4452], ["Ga", 0.6667, 0.6667, 0.4452], ["Ga", 0.8333, 1.0, 0.4452], ["Ga", 0.6667, 0.1667, 0.4452], ["Ga", 0.8333, 0.5, 0.4452], ["Ga", 0.0, 0.8333, 0.4452], ["Ga", 1.0, 0.3333, 0.4452], ["N", 0.0, 0.5, 0.4311], ["N", 0.1667, 0.8333, 0.4311], ["N", 0.0, 0.0, 0.4311], ["N", 0.1667, 0.3333, 0.4311], ["N", 0.3333, 0.6667, 0.4311], ["N", 0.3333, 0.1667, 0.4311], ["N", 0.5, 0.5, 0.4311], ["N", 0.6667, 0.8333, 0.4311], ["N", 0.5, 0.0, 0.4311], ["N", 0.6667, 0.3333, 0.4311], ["N", 0.8333, 0.6667, 0.4311], ["N", 0.8333, 0.1667, 0.4311], ["Ga", 0.0, 0.5, 0.3881], ["Ga", 0.1667, 0.8333, 0.3881], ["Ga", 0.0, 0.0, 0.3881], ["Ga", 0.1667, 0.3333, 0.3881], ["Ga", 0.3333, 0.6667, 0.3881], ["Ga", 0.3333, 0.1667, 0.3881], ["Ga", 0.5, 0.5, 0.3881], ["Ga", 0.6667, 0.8333, 0.3881], ["Ga", 0.5, 0.0, 0.3881], ["Ga", 0.6667, 0.3333, 0.3881], ["Ga", 0.8333, 0.6667, 0.3881], ["Ga", 0.8333, 0.1667, 0.3881], ["N", 0.1667, 0.6667, 0.3741], ["N", 0.3333, 1.0, 0.3741], ["N", 0.1667, 0.1667, 0.3741], ["N", 0.3333, 0.5, 0.3741], ["N", 0.5, 0.8333, 0.3741], ["N", 0.5, 0.3333, 0.3741], ["N", 0.6667, 0.6667, 0.3741], ["N", 0.8333, 1.0, 0.3741], ["N", 0.6667, 0.1667, 0.3741], ["N", 0.8333, 0.5, 0.3741], ["N", 0.0, 0.8333, 0.3741], ["N", 1.0, 0.3333, 0.3741], ["H", 0.3333, 1.0, 0.3517], ["H", 0.1667, 0.1667, 0.3517], ["H", 0.3333, 0.5, 0.3517], ["H", 0.5, 0.8333, 0.3517], ["H", 0.6667, 0.6667, 0.3517], ["H", 0.6667, 0.1667, 0.3517], ["H", 0.8333, 0.5, 0.3517], ["H", 0.0, 0.8333, 0.3517], ["H", 1.0, 0.3333, 0.3517], ["Ga", 0.0021, 0.4907, 0.9968], ["Ga", 0.163, 0.8215, 0.0021], ["Ga", 0.0009, 0.9963, 0.0023], ["Ga", 0.1698, 0.3297, 0.0009], ["Ga", 0.3334, 0.6597, 0.0013], ["Ga", 0.3294, 0.1601, 0.0001], ["Ga", 0.5068, 0.495, 0.9975], ["Ga", 0.6677, 0.828, 0.9988], ["Ga", 0.502, 0.997, 0.0049], ["Ga", 0.6728, 0.3277, 0.9969], ["Ga", 0.8428, 0.6681, 0.9976], ["Ga", 0.828, 0.1519, 0.0015], ["N", 0.165, 0.6558, 0.0146], ["N", 0.3303, 0.9937, 0.015], ["N", 0.1685, 0.164, 0.0152], ["N", 0.3388, 0.495, 0.0137], ["N", 0.5014, 0.8271, 0.0142], ["N", 0.5027, 0.3268, 0.0115], ["N", 0.6717, 0.6633, 0.0125], ["N", 0.8295, 0.9888, 0.0155], ["N", 0.6695, 0.1646, 0.0157], ["N", 0.8374, 0.4968, 0.0118], ["N", 0.0046, 0.833, 0.0154], ["N", 0.997, 0.3232, 0.0129], ["Ga", 0.1659, 0.6646, 0.0572], ["Ga", 0.332, 0.9994, 0.0576], ["Ga", 0.1671, 0.1664, 0.0575], ["Ga", 0.3346, 0.499, 0.0568], ["Ga", 0.5008, 0.8319, 0.0574], ["Ga", 0.501, 0.3328, 0.0558], ["Ga", 0.668, 0.6664, 0.0559], ["Ga", 0.8322, 0.9982, 0.0577], ["Ga", 0.6679, 0.168, 0.0578], ["Ga", 0.8343, 0.4998, 0.0554], ["Ga", 0.0001, 0.833, 0.0576], ["Ga", 0.9995, 0.3327, 0.0564], ["N", 0.0, 0.5, 0.0711], ["N", 0.1667, 0.8333, 0.0711], ["N", 0.0, 0.0, 0.0711], ["N", 0.1667, 0.3333, 0.0711], ["N", 0.3333, 0.6667, 0.0711], ["N", 0.3333, 0.1667, 0.0711], ["N", 0.5, 0.5, 0.0711], ["N", 0.6667, 0.8333, 0.0711], ["N", 0.5, 0.0, 0.0711], ["N", 0.6667, 0.3333, 0.0711], ["N", 0.8333, 0.6667, 0.0711], ["N", 0.8333, 0.1667, 0.0711], ["Ga", 0.0, 0.5, 0.1141], ["Ga", 0.1667, 0.8333, 0.1141], ["Ga", 0.0, 0.0, 0.1141], ["Ga", 0.1667, 0.3333, 0.1141], ["Ga", 0.3333, 0.6667, 0.1141], ["Ga", 0.3333, 0.1667, 0.1141], ["Ga", 0.5, 0.5, 0.1141], ["Ga", 0.6667, 0.8333, 0.1141], ["Ga", 0.5, 0.0, 0.1141], ["Ga", 0.6667, 0.3333, 0.1141], ["Ga", 0.8333, 0.6667, 0.1141], ["Ga", 0.8333, 0.1667, 0.1141], ["N", 0.1667, 0.6667, 0.1282], ["N", 0.3333, 1.0, 0.1282], ["N", 0.1667, 0.1667, 0.1282], ["N", 0.3333, 0.5, 0.1282], ["N", 0.5, 0.8333, 0.1282], ["N", 0.5, 0.3333, 0.1282], ["N", 0.6667, 0.6667, 0.1282], ["N", 0.8333, 1.0, 0.1282], ["N", 0.6667, 0.1667, 0.1282], ["N", 0.8333, 0.5, 0.1282], ["N", 0.0, 0.8333, 0.1282], ["N", 1.0, 0.3333, 0.1282], ["Ga", 0.1667, 0.6667, 0.1712], ["Ga", 0.3333, 1.0, 0.1712], ["Ga", 0.1667, 0.1667, 0.1712], ["Ga", 0.3333, 0.5, 0.1712], ["Ga", 0.5, 0.8333, 0.1712], ["Ga", 0.5, 0.3333, 0.1712], ["Ga", 0.6667, 0.6667, 0.1712], ["Ga", 0.8333, 1.0, 0.1712], ["Ga", 0.6667, 0.1667, 0.1712], ["Ga", 0.8333, 0.5, 0.1712], ["Ga", 0.0, 0.8333, 0.1712], ["Ga", 1.0, 0.3333, 0.1712], ["N", 0.0, 0.5, 0.1852], ["N", 0.1667, 0.8333, 0.1852], ["N", 0.0, 0.0, 0.1852], ["N", 0.1667, 0.3333, 0.1852], ["N", 0.3333, 0.6667, 0.1852], ["N", 0.3333, 0.1667, 0.1852], ["N", 0.5, 0.5, 0.1852], ["N", 0.6667, 0.8333, 0.1852], ["N", 0.5, 0.0, 0.1852], ["N", 0.6667, 0.3333, 0.1852], ["N", 0.8333, 0.6667, 0.1852], ["N", 0.8333, 0.1667, 0.1852], ["Ga", 0.0, 0.5, 0.2282], ["Ga", 0.1667, 0.8333, 0.2282], ["Ga", 0.0, 0.0, 0.2282], ["Ga", 0.1667, 0.3333, 0.2282], ["Ga", 0.3333, 0.6667, 0.2282], ["Ga", 0.3333, 0.1667, 0.2282], ["Ga", 0.5, 0.5, 0.2282], ["Ga", 0.6667, 0.8333, 0.2282], ["Ga", 0.5, 0.0, 0.2282], ["Ga", 0.6667, 0.3333, 0.2282], ["Ga", 0.8333, 0.6667, 0.2282], ["Ga", 0.8333, 0.1667, 0.2282], ["N", 0.1667, 0.6667, 0.2423], ["N", 0.3333, 1.0, 0.2423], ["N", 0.1667, 0.1667, 0.2423], ["N", 0.3333, 0.5, 0.2423], ["N", 0.5, 0.8333, 0.2423], ["N", 0.5, 0.3333, 0.2423], ["N", 0.6667, 0.6667, 0.2423], ["N", 0.8333, 1.0, 0.2423], ["N", 0.6667, 0.1667, 0.2423], ["N", 0.8333, 0.5, 0.2423], ["N", 0.0, 0.8333, 0.2423], ["N", 1.0, 0.3333, 0.2423], ["H", 0.3333, 1.0, 0.2647], ["H", 0.1667, 0.1667, 0.2647], ["H", 0.3333, 0.5, 0.2647], ["H", 0.5, 0.8333, 0.2647], ["H", 0.6667, 0.6667, 0.2647], ["H", 0.6667, 0.1667, 0.2647], ["H", 0.8333, 0.5, 0.2647], ["H", 0.0, 0.8333, 0.2647], ["H", 1.0, 0.3333, 0.2647], ["O", 0.476, 0.6008, 0.9072], ["O", 0.175, 0.1109, 0.8129], ["O", 0.8483, 0.7687, 0.7505], ["O", 0.892, 0.1993, 0.7478], ["O", 0.4453, 0.3113, 0.9181], ["O", 0.1907, 0.4132, 0.6556], ["Al", 0.6762, 0.117, 0.6773], ["O", 0.0599, 0.5003, 0.9582], ["O", 0.9968, 0.2676, 0.8593], ["O", 0.6237, 0.7528, 0.7298], ["Al", 0.6739, 0.7713, 0.7694], ["O", 0.7418, 0.138, 0.8481], ["O", 0.4566, 0.9306, 0.8597], ["O", 0.3644, 0.1672, 0.6559], ["Al", 0.4438, 0.9326, 0.8973], ["Al", 0.6032, 0.1417, 0.8258], ["Al", 0.3536, 0.851, 0.8292], ["O", 0.6684, 0.9397, 0.7722], ["Al", 0.2255, 0.8577, 0.7342], ["O", 0.9886, 0.4907, 0.6588], ["O", 0.6996, 0.3056, 0.958], ["O", 0.4982, 0.021, 0.9647], ["Al", 0.3459, 0.6545, 0.7721], ["O", 0.1564, 0.698, 0.7086], ["O", 0.1674, 0.4482, 0.9042], ["Al", 0.8399, 0.4153, 0.7969], ["O", 0.372, 0.3015, 0.7746], ["Al", 0.6571, 0.1415, 0.9464], ["O", 0.2103, 0.8128, 0.9619], ["O", 0.0796, 0.7175, 0.7577], ["O", 0.9332, 0.9808, 0.8534], ["O", 0.0476, 0.6244, 0.9167], ["Al", 0.9286, 0.6892, 0.9258], ["O", 0.785, 0.7211, 0.6926], ["O", 0.4948, 0.2773, 0.7079], ["O", 0.7183, 0.3472, 0.8334], ["O", 0.176, 0.7452, 0.8466], ["Nb", 0.1129, 0.3258, 0.7375], ["O", 0.3716, 0.8126, 0.7536], ["O", 0.9755, 0.0282, 0.9639], ["O", 0.9269, 0.2571, 0.9241], ["Al", 0.3249, 0.602, 0.8924], ["Al", 0.1573, 0.5866, 0.8319], ["O", 0.6266, 0.5115, 0.7492], ["O", 0.3374, 0.5858, 0.6973], ["Al", 0.1737, 0.3589, 0.8692], ["O", 0.7693, 0.7849, 0.8031], ["O", 0.5849, 0.1306, 0.7474], ["Al", 0.8308, 0.4362, 0.6797], ["O", 0.3426, 0.6552, 0.96], ["Al", 0.8135, 0.1073, 0.7807], ["O", 0.3342, 0.7511, 0.9091], ["O", 0.0454, 0.4361, 0.7152], ["O", 0.8726, 0.9923, 0.9105], ["O", 0.5932, 0.495, 0.8139], ["Al", 0.2267, 0.1317, 0.7752], ["Al", 0.9967, 0.4384, 0.9179], ["O", 0.8695, 0.4118, 0.8858], ["O", 0.5123, 0.0391, 0.6565], ["O", 0.7533, 0.5645, 0.9154], ["O", 0.1771, 0.8827, 0.6567], ["Al", 0.7784, 0.5078, 0.8809], ["Al", 0.048, 0.7961, 0.8568], ["Al", 0.7686, 0.2569, 0.7384], ["Al", 0.8677, 0.3277, 0.8527], ["Al", 0.5603, 0.4824, 0.9136], ["Al", 0.52, 0.9662, 0.767], ["O", 0.9159, 0.7219, 0.9617], ["O", 0.2774, 0.2889, 0.8612], ["Al", 0.5075, 0.4701, 0.7773], ["O", 0.4642, 0.4483, 0.6599], ["O", 0.2912, 0.7111, 0.6519], ["O", 0.2981, 0.0354, 0.7559], ["O", 0.4775, 0.9863, 0.8046], ["O", 0.2958, 0.6919, 0.8071], ["Al", 0.1968, 0.6676, 0.9419], ["O", 0.2275, 0.322, 0.7088], ["O", 0.1399, 0.1276, 0.9103], ["O", 0.8541, 0.5834, 0.7947], ["O", 0.7438, 0.2129, 0.7942], ["O", 0.1655, 0.987, 0.865], ["Al", 0.8794, 0.0995, 0.8449], ["Al", 0.9703, 0.7572, 0.78], ["Al", 0.4887, 0.6516, 0.9452], ["O", 0.9846, 0.4506, 0.8233], ["O", 0.2881, 0.1043, 0.9602], ["O", 0.8106, 0.1529, 0.6542], ["Al", 0.3354, 0.9789, 0.952], ["O", 0.2116, 0.4792, 0.7623], ["Al", 0.5619, 0.3668, 0.8401], ["O", 0.9164, 0.6801, 0.6512], ["O", 0.6145, 0.0137, 0.9158], ["O", 0.6461, 0.8174, 0.6584], ["O", 0.008, 0.82, 0.8194], ["Al", 0.3446, 0.0049, 0.6703], ["O", 0.493, 0.6318, 0.7778], ["O", 0.0439, 0.9456, 0.7748], ["O", 0.6457, 0.9937, 0.7042], ["O", 0.7538, 0.274, 0.6998], ["O", 0.1003, 0.1515, 0.7503], ["O", 0.6395, 0.811, 0.9555], ["Al", 0.99, 0.9709, 0.8131], ["Nb", 0.0293, 0.1733, 0.9376], ["Al", 0.0012, 0.5622, 0.7341], ["O", 0.8713, 0.421, 0.7575], ["Al", 0.3225, 0.4364, 0.6804], ["O", 0.3572, 0.0176, 0.9142], ["Al", 0.9937, 0.9589, 0.7384], ["O", 0.9126, 0.0854, 0.807], ["O", 0.0834, 0.8954, 0.7144], ["Al", 0.5069, 0.3192, 0.672], ["Nb", 0.9752, 0.8308, 0.6775], ["O", 0.4527, 0.1848, 0.837], ["O", 0.2574, 0.5393, 0.8556], ["O", 0.1688, 0.3074, 0.9605], ["O", 0.8958, 0.9792, 0.7098], ["Al", 0.0071, 0.9765, 0.8885], ["Al", 0.7317, 0.9602, 0.9328], ["Nb", 0.1851, 0.5883, 0.681], ["Al", 0.7552, 0.6227, 0.7261], ["O", 0.8589, 0.6362, 0.854], ["Al", 0.4389, 0.1365, 0.731], ["O", 0.9861, 0.8111, 0.8963], ["O", 0.3572, 0.9828, 0.7075], ["Nb", 0.7067, 0.8668, 0.6981], ["O", 0.6766, 0.3756, 0.6561], ["O", 0.5998, 0.4456, 0.874], ["O", 0.7723, 0.089, 0.9622], ["O", 0.8648, 0.5546, 0.71], ["Al", 0.7743, 0.6433, 0.8203], ["O", 0.5256, 0.5239, 0.9571], ["Al", 0.3085, 0.1545, 0.9211], ["Al", 0.2705, 0.1419, 0.8451], ["O", 0.9775, 0.9662, 0.6545]]}, "structure_after_r2scan": {"lattice_angstrom": [[9.567, 5.524, 0.0], [-9.567, 5.524, 0.0], [0.0, 0.0, 45.522]], "sites_fractional": [["Ga", 0.9973, 0.5015, 0.617], ["Ga", 0.1629, 0.8358, 0.6168], ["Ga", 0.9978, 0.0024, 0.6146], ["Ga", 0.1669, 0.3463, 0.6179], ["Ga", 0.3317, 0.677, 0.6147], ["Ga", 0.3328, 0.1675, 0.6154], ["Ga", 0.497, 0.501, 0.6179], ["Ga", 0.6665, 0.8363, 0.6189], ["Ga", 0.5055, 0.008, 0.6157], ["Ga", 0.6688, 0.3402, 0.6146], ["Ga", 0.8401, 0.6711, 0.6149], ["Ga", 0.8329, 0.1684, 0.6159], ["N", 0.1597, 0.6685, 0.6016], ["N", 0.3339, 0.001, 0.6021], ["N", 0.1675, 0.1755, 0.6042], ["N", 0.3373, 0.5097, 0.6028], ["N", 0.5032, 0.8399, 0.6026], ["N", 0.499, 0.3373, 0.6023], ["N", 0.6668, 0.667, 0.6046], ["N", 0.8303, 0.9998, 0.602], ["N", 0.6677, 0.1739, 0.6013], ["N", 0.8346, 0.5024, 0.6013], ["N", 0.0024, 0.8399, 0.6004], ["N", 0.9998, 0.337, 0.6024], ["Ga", 0.1648, 0.6668, 0.5592], ["Ga", 0.3333, 0.9994, 0.5594], ["Ga", 0.1666, 0.1683, 0.56], ["Ga", 0.3341, 0.5012, 0.5597], ["Ga", 0.5012, 0.8346, 0.5596], ["Ga", 0.5001, 0.3342, 0.5593], ["Ga", 0.6665, 0.6669, 0.5604], ["Ga", 0.8322, 0.9994, 0.5595], ["Ga", 0.6668, 0.1675, 0.559], ["Ga", 0.8342, 0.5003, 0.5589], ["Ga", 0.0009, 0.8341, 0.5586], ["Ga", 0.0, 0.334, 0.5597], ["N", 0.0, 0.5, 0.5452], ["N", 0.1667, 0.8333, 0.5452], ["N", 0.0, 0.0, 0.5452], ["N", 0.1667, 0.3333, 0.5452], ["N", 0.3333, 0.6667, 0.5452], ["N", 0.3333, 0.1667, 0.5452], ["N", 0.5, 0.5, 0.5452], ["N", 0.6667, 0.8333, 0.5452], ["N", 0.5, 0.0, 0.5452], ["N", 0.6667, 0.3333, 0.5452], ["N", 0.8333, 0.6667, 0.5452], ["N", 0.8333, 0.1667, 0.5452], ["Ga", 0.0, 0.5, 0.5022], ["Ga", 0.1667, 0.8333, 0.5022], ["Ga", 0.0, 0.0, 0.5022], ["Ga", 0.1667, 0.3333, 0.5022], ["Ga", 0.3333, 0.6667, 0.5022], ["Ga", 0.3333, 0.1667, 0.5022], ["Ga", 0.5, 0.5, 0.5022], ["Ga", 0.6667, 0.8333, 0.5022], ["Ga", 0.5, 0.0, 0.5022], ["Ga", 0.6667, 0.3333, 0.5022], ["Ga", 0.8333, 0.6667, 0.5022], ["Ga", 0.8333, 0.1667, 0.5022], ["N", 0.1667, 0.6667, 0.4882], ["N", 0.3333, 1.0, 0.4882], ["N", 0.1667, 0.1667, 0.4882], ["N", 0.3333, 0.5, 0.4882], ["N", 0.5, 0.8333, 0.4882], ["N", 0.5, 0.3333, 0.4882], ["N", 0.6667, 0.6667, 0.4882], ["N", 0.8333, 1.0, 0.4882], ["N", 0.6667, 0.1667, 0.4882], ["N", 0.8333, 0.5, 0.4882], ["N", 0.0, 0.8333, 0.4882], ["N", 1.0, 0.3333, 0.4882], ["Ga", 0.1667, 0.6667, 0.4452], ["Ga", 0.3333, 1.0, 0.4452], ["Ga", 0.1667, 0.1667, 0.4452], ["Ga", 0.3333, 0.5, 0.4452], ["Ga", 0.5, 0.8333, 0.4452], ["Ga", 0.5, 0.3333, 0.4452], ["Ga", 0.6667, 0.6667, 0.4452], ["Ga", 0.8333, 1.0, 0.4452], ["Ga", 0.6667, 0.1667, 0.4452], ["Ga", 0.8333, 0.5, 0.4452], ["Ga", 0.0, 0.8333, 0.4452], ["Ga", 1.0, 0.3333, 0.4452], ["N", 0.0, 0.5, 0.4311], ["N", 0.1667, 0.8333, 0.4311], ["N", 0.0, 0.0, 0.4311], ["N", 0.1667, 0.3333, 0.4311], ["N", 0.3333, 0.6667, 0.4311], ["N", 0.3333, 0.1667, 0.4311], ["N", 0.5, 0.5, 0.4311], ["N", 0.6667, 0.8333, 0.4311], ["N", 0.5, 0.0, 0.4311], ["N", 0.6667, 0.3333, 0.4311], ["N", 0.8333, 0.6667, 0.4311], ["N", 0.8333, 0.1667, 0.4311], ["Ga", 0.0, 0.5, 0.3881], ["Ga", 0.1667, 0.8333, 0.3881], ["Ga", 0.0, 0.0, 0.3881], ["Ga", 0.1667, 0.3333, 0.3881], ["Ga", 0.3333, 0.6667, 0.3881], ["Ga", 0.3333, 0.1667, 0.3881], ["Ga", 0.5, 0.5, 0.3881], ["Ga", 0.6667, 0.8333, 0.3881], ["Ga", 0.5, 0.0, 0.3881], ["Ga", 0.6667, 0.3333, 0.3881], ["Ga", 0.8333, 0.6667, 0.3881], ["Ga", 0.8333, 0.1667, 0.3881], ["N", 0.1667, 0.6667, 0.3741], ["N", 0.3333, 1.0, 0.3741], ["N", 0.1667, 0.1667, 0.3741], ["N", 0.3333, 0.5, 0.3741], ["N", 0.5, 0.8333, 0.3741], ["N", 0.5, 0.3333, 0.3741], ["N", 0.6667, 0.6667, 0.3741], ["N", 0.8333, 1.0, 0.3741], ["N", 0.6667, 0.1667, 0.3741], ["N", 0.8333, 0.5, 0.3741], ["N", 0.0, 0.8333, 0.3741], ["N", 1.0, 0.3333, 0.3741], ["H", 0.3333, 1.0, 0.3517], ["H", 0.1667, 0.1667, 0.3517], ["H", 0.3333, 0.5, 0.3517], ["H", 0.5, 0.8333, 0.3517], ["H", 0.6667, 0.6667, 0.3517], ["H", 0.6667, 0.1667, 0.3517], ["H", 0.8333, 0.5, 0.3517], ["H", 0.0, 0.8333, 0.3517], ["H", 1.0, 0.3333, 0.3517], ["Ga", 0.0003, 0.4924, 0.9973], ["Ga", 0.1622, 0.8236, 0.0025], ["Ga", 0.9996, 0.9981, 0.0019], ["Ga", 0.168, 0.331, 0.0009], ["Ga", 0.3311, 0.6611, 0.0015], ["Ga", 0.3281, 0.1619, 0.0003], ["Ga", 0.5049, 0.4968, 0.9973], ["Ga", 0.6659, 0.8292, 0.9987], ["Ga", 0.5009, 0.9989, 0.0048], ["Ga", 0.6718, 0.3298, 0.997], ["Ga", 0.8411, 0.67, 0.9979], ["Ga", 0.8263, 0.1528, 0.0015], ["N", 0.1637, 0.6576, 0.0149], ["N", 0.3295, 0.9957, 0.0152], ["N", 0.1672, 0.1656, 0.0152], ["N", 0.3372, 0.4963, 0.0137], ["N", 0.5001, 0.8289, 0.0142], ["N", 0.5015, 0.3287, 0.0114], ["N", 0.6699, 0.6646, 0.0125], ["N", 0.8281, 0.9897, 0.0155], ["N", 0.6685, 0.1661, 0.0157], ["N", 0.8361, 0.4988, 0.012], ["N", 0.0038, 0.8351, 0.0154], ["N", 0.9956, 0.3244, 0.013], ["Ga", 0.1657, 0.6648, 0.0573], ["Ga", 0.3321, 0.9997, 0.0577], ["Ga", 0.1668, 0.1666, 0.0575], ["Ga", 0.3345, 0.4992, 0.0567], ["Ga", 0.5007, 0.8323, 0.0573], ["Ga", 0.5009, 0.3332, 0.0557], ["Ga", 0.6677, 0.6667, 0.0559], ["Ga", 0.832, 0.9982, 0.0576], ["Ga", 0.6678, 0.1682, 0.0577], ["Ga", 0.834, 0.5, 0.0555], ["Ga", 0.9999, 0.8334, 0.0575], ["Ga", 0.9992, 0.3327, 0.0564], ["N", 0.0, 0.5, 0.0711], ["N", 0.1667, 0.8333, 0.0711], ["N", 0.0, 0.0, 0.0711], ["N", 0.1667, 0.3333, 0.0711], ["N", 0.3333, 0.6667, 0.0711], ["N", 0.3333, 0.1667, 0.0711], ["N", 0.5, 0.5, 0.0711], ["N", 0.6667, 0.8333, 0.0711], ["N", 0.5, 0.0, 0.0711], ["N", 0.6667, 0.3333, 0.0711], ["N", 0.8333, 0.6667, 0.0711], ["N", 0.8333, 0.1667, 0.0711], ["Ga", 0.0, 0.5, 0.1141], ["Ga", 0.1667, 0.8333, 0.1141], ["Ga", 0.0, 0.0, 0.1141], ["Ga", 0.1667, 0.3333, 0.1141], ["Ga", 0.3333, 0.6667, 0.1141], ["Ga", 0.3333, 0.1667, 0.1141], ["Ga", 0.5, 0.5, 0.1141], ["Ga", 0.6667, 0.8333, 0.1141], ["Ga", 0.5, 0.0, 0.1141], ["Ga", 0.6667, 0.3333, 0.1141], ["Ga", 0.8333, 0.6667, 0.1141], ["Ga", 0.8333, 0.1667, 0.1141], ["N", 0.1667, 0.6667, 0.1282], ["N", 0.3333, 1.0, 0.1282], ["N", 0.1667, 0.1667, 0.1282], ["N", 0.3333, 0.5, 0.1282], ["N", 0.5, 0.8333, 0.1282], ["N", 0.5, 0.3333, 0.1282], ["N", 0.6667, 0.6667, 0.1282], ["N", 0.8333, 1.0, 0.1282], ["N", 0.6667, 0.1667, 0.1282], ["N", 0.8333, 0.5, 0.1282], ["N", 0.0, 0.8333, 0.1282], ["N", 1.0, 0.3333, 0.1282], ["Ga", 0.1667, 0.6667, 0.1712], ["Ga", 0.3333, 1.0, 0.1712], ["Ga", 0.1667, 0.1667, 0.1712], ["Ga", 0.3333, 0.5, 0.1712], ["Ga", 0.5, 0.8333, 0.1712], ["Ga", 0.5, 0.3333, 0.1712], ["Ga", 0.6667, 0.6667, 0.1712], ["Ga", 0.8333, 1.0, 0.1712], ["Ga", 0.6667, 0.1667, 0.1712], ["Ga", 0.8333, 0.5, 0.1712], ["Ga", 0.0, 0.8333, 0.1712], ["Ga", 1.0, 0.3333, 0.1712], ["N", 0.0, 0.5, 0.1852], ["N", 0.1667, 0.8333, 0.1852], ["N", 0.0, 0.0, 0.1852], ["N", 0.1667, 0.3333, 0.1852], ["N", 0.3333, 0.6667, 0.1852], ["N", 0.3333, 0.1667, 0.1852], ["N", 0.5, 0.5, 0.1852], ["N", 0.6667, 0.8333, 0.1852], ["N", 0.5, 0.0, 0.1852], ["N", 0.6667, 0.3333, 0.1852], ["N", 0.8333, 0.6667, 0.1852], ["N", 0.8333, 0.1667, 0.1852], ["Ga", 0.0, 0.5, 0.2282], ["Ga", 0.1667, 0.8333, 0.2282], ["Ga", 0.0, 0.0, 0.2282], ["Ga", 0.1667, 0.3333, 0.2282], ["Ga", 0.3333, 0.6667, 0.2282], ["Ga", 0.3333, 0.1667, 0.2282], ["Ga", 0.5, 0.5, 0.2282], ["Ga", 0.6667, 0.8333, 0.2282], ["Ga", 0.5, 0.0, 0.2282], ["Ga", 0.6667, 0.3333, 0.2282], ["Ga", 0.8333, 0.6667, 0.2282], ["Ga", 0.8333, 0.1667, 0.2282], ["N", 0.1667, 0.6667, 0.2423], ["N", 0.3333, 1.0, 0.2423], ["N", 0.1667, 0.1667, 0.2423], ["N", 0.3333, 0.5, 0.2423], ["N", 0.5, 0.8333, 0.2423], ["N", 0.5, 0.3333, 0.2423], ["N", 0.6667, 0.6667, 0.2423], ["N", 0.8333, 1.0, 0.2423], ["N", 0.6667, 0.1667, 0.2423], ["N", 0.8333, 0.5, 0.2423], ["N", 0.0, 0.8333, 0.2423], ["N", 1.0, 0.3333, 0.2423], ["H", 0.3333, 1.0, 0.2647], ["H", 0.1667, 0.1667, 0.2647], ["H", 0.3333, 0.5, 0.2647], ["H", 0.5, 0.8333, 0.2647], ["H", 0.6667, 0.6667, 0.2647], ["H", 0.6667, 0.1667, 0.2647], ["H", 0.8333, 0.5, 0.2647], ["H", 0.0, 0.8333, 0.2647], ["H", 1.0, 0.3333, 0.2647], ["O", 0.4666, 0.6026, 0.9073], ["O", 0.1691, 0.1187, 0.813], ["O", 0.8632, 0.7707, 0.7491], ["O", 0.8845, 0.2026, 0.7481], ["O", 0.4391, 0.3143, 0.919], ["O", 0.1885, 0.413, 0.6561], ["Al", 0.6766, 0.1212, 0.6774], ["O", 0.0527, 0.5047, 0.9584], ["O", 0.9864, 0.2724, 0.8592], ["O", 0.6293, 0.7666, 0.7314], ["Al", 0.6516, 0.7789, 0.771], ["O", 0.7318, 0.1435, 0.8482], ["O", 0.4475, 0.9243, 0.8606], ["O", 0.3651, 0.1675, 0.6558], ["Al", 0.4365, 0.9333, 0.8978], ["Al", 0.5981, 0.1534, 0.8255], ["Al", 0.3464, 0.8573, 0.8298], ["O", 0.6549, 0.948, 0.7737], ["Al", 0.2246, 0.861, 0.734], ["O", 0.9883, 0.4931, 0.6588], ["O", 0.6986, 0.3095, 0.958], ["O", 0.4951, 0.0277, 0.9649], ["Al", 0.3317, 0.6587, 0.7724], ["O", 0.1551, 0.6997, 0.7085], ["O", 0.1577, 0.451, 0.9043], ["Al", 0.8354, 0.4227, 0.7966], ["O", 0.3629, 0.31, 0.7749], ["Al", 0.655, 0.1455, 0.9462], ["O", 0.2068, 0.8164, 0.9624], ["O", 0.0821, 0.72, 0.758], ["O", 0.9238, 0.9867, 0.8537], ["O", 0.0393, 0.6282, 0.9171], ["Al", 0.9215, 0.6943, 0.9259], ["O", 0.7798, 0.7228, 0.6928], ["O", 0.489, 0.2838, 0.708], ["O", 0.7106, 0.3545, 0.8335], ["O", 0.1661, 0.7524, 0.8463], ["Nb", 0.1062, 0.328, 0.7379], ["O", 0.3655, 0.8198, 0.7539], ["O", 0.9757, 0.0354, 0.9639], ["O", 0.9171, 0.261, 0.9246], ["Al", 0.3163, 0.6054, 0.8925], ["Al", 0.1485, 0.5939, 0.8321], ["O", 0.6211, 0.522, 0.7496], ["O", 0.3362, 0.5866, 0.6974], ["Al", 0.163, 0.3646, 0.8689], ["O", 0.7574, 0.7897, 0.8014], ["O", 0.5805, 0.1387, 0.7475], ["Al", 0.8306, 0.4424, 0.6794], ["O", 0.3353, 0.6556, 0.9604], ["Al", 0.8049, 0.1138, 0.781], ["O", 0.3255, 0.7527, 0.9101], ["O", 0.0413, 0.4379, 0.7149], ["O", 0.8675, 0.9976, 0.911], ["O", 0.5888, 0.505, 0.8138], ["Al", 0.2224, 0.1376, 0.7753], ["Al", 0.9864, 0.4416, 0.9182], ["O", 0.8598, 0.4162, 0.8861], ["O", 0.512, 0.0397, 0.6567], ["O", 0.7456, 0.5699, 0.9156], ["O", 0.1752, 0.883, 0.6568], ["Al", 0.769, 0.5125, 0.8809], ["Al", 0.0373, 0.801, 0.8569], ["Al", 0.7643, 0.263, 0.7381], ["Al", 0.8586, 0.3334, 0.8527], ["Al", 0.5522, 0.4854, 0.9136], ["Al", 0.509, 0.9758, 0.7679], ["O", 0.9086, 0.7268, 0.9618], ["O", 0.2673, 0.2952, 0.8615], ["Al", 0.5006, 0.4775, 0.7774], ["O", 0.4606, 0.4482, 0.6598], ["O", 0.2932, 0.7137, 0.6523], ["O", 0.2974, 0.0435, 0.7559], ["O", 0.4682, 0.996, 0.8055], ["O", 0.2877, 0.6996, 0.8074], ["Al", 0.1896, 0.6701, 0.9422], ["O", 0.2221, 0.3235, 0.7096], ["O", 0.1343, 0.1315, 0.9107], ["O", 0.8504, 0.5897, 0.7945], ["O", 0.7377, 0.2216, 0.7944], ["O", 0.1557, 0.9928, 0.8647], ["Al", 0.8688, 0.1039, 0.845], ["Al", 0.9698, 0.7612, 0.7794], ["Al", 0.4811, 0.6535, 0.9452], ["O", 0.977, 0.4569, 0.8236], ["O", 0.2838, 0.107, 0.9605], ["O", 0.8115, 0.1574, 0.6544], ["Al", 0.3314, 0.9822, 0.9521], ["O", 0.1989, 0.4836, 0.7627], ["Al", 0.5554, 0.3763, 0.8399], ["O", 0.9111, 0.6807, 0.6521], ["O", 0.6078, 0.0154, 0.9162], ["O", 0.6435, 0.8211, 0.6587], ["O", 0.9895, 0.8217, 0.8197], ["Al", 0.3432, 0.0046, 0.6703], ["O", 0.4776, 0.6351, 0.778], ["O", 0.0461, 0.9517, 0.7753], ["O", 0.6503, 0.0016, 0.7047], ["O", 0.751, 0.2793, 0.6995], ["O", 0.0921, 0.1529, 0.7505], ["O", 0.633, 0.8123, 0.9557], ["Al", 0.9854, 0.9797, 0.8129], ["Nb", 0.0237, 0.1791, 0.9375], ["Al", 0.0002, 0.566, 0.734], ["O", 0.8683, 0.4264, 0.7573], ["Al", 0.3195, 0.4354, 0.681], ["O", 0.351, 0.0203, 0.9143], ["Al", 0.9924, 0.9586, 0.7386], ["O", 0.9039, 0.0902, 0.8071], ["O", 0.0868, 0.9001, 0.7142], ["Al", 0.5056, 0.3213, 0.6718], ["Nb", 0.9725, 0.8336, 0.6782], ["O", 0.4453, 0.1937, 0.8374], ["O", 0.247, 0.5454, 0.8558], ["O", 0.1616, 0.313, 0.9605], ["O", 0.8981, 0.979, 0.7091], ["Al", 0.0011, 0.9826, 0.8885], ["Al", 0.725, 0.9614, 0.933], ["Nb", 0.1841, 0.5895, 0.681], ["Al", 0.7548, 0.6273, 0.7267], ["O", 0.8497, 0.6412, 0.8542], ["Al", 0.4348, 0.1421, 0.7305], ["O", 0.9788, 0.8164, 0.8965], ["O", 0.3571, 0.9872, 0.7076], ["Nb", 0.7067, 0.8716, 0.6983], ["O", 0.6752, 0.378, 0.656], ["O", 0.5902, 0.45, 0.8744], ["O", 0.7663, 0.089, 0.9625], ["O", 0.8639, 0.5588, 0.7099], ["Al", 0.7738, 0.6556, 0.8196], ["O", 0.5192, 0.527, 0.9572], ["Al", 0.3023, 0.1574, 0.9215], ["Al", 0.2633, 0.1498, 0.8454], ["O", 0.9766, 0.9681, 0.6546]]}, "definitions": "The barrier for holes is the channel's valence edge less the insulator's, and that for electrons is the insulator's conduction edge less the channel's. By our own rule, the glass's valence edge passes over one filled level for every 20 anions, which in oxides usually puts it 0.2 to 0.7 eV under the highest, and with nitrogen can put it further. Its conduction edge passes over up to as many empty levels that are spread over fewer than ten atoms.", "run_times": ["r²SCAN and HSE06 on the channel's crystal (4 atoms): 11 s on 16 vCPUs (Intel Xeon).", "melt, quench and vibrations of the glass with PET-MAD, 6 runs (120 atoms): 2,654 to 5,078 s each on 4 vCPUs (AMD EPYC).", "r²SCAN relaxation of the glass in the DFT code, 6 runs (120 atoms): 116 to 517 s each on 16 vCPUs (AMD EPYC, Intel Xeon).", "levels of the glass in the DFT code, once with HSE06 and twice with dielectric-dependent PBE0, 6 runs (120 atoms): 138 to 268 s each on 16 vCPUs (AMD EPYC).", "melt and quench of the insulator on the channel with PET-MAD, 10 runs (302 atoms): 1,630 to 3,047 s each on 16 vCPUs (AMD EPYC).", "r²SCAN relaxation of the stack in the DFT code, 10 runs (392 atoms): 337 to 1,024 s each on 16 vCPUs (AMD EPYC, Intel Xeon)."]}